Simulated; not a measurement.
{"formula": "Hf3Zr2Ni2", "space_group": "C2/m", "property": "Bader charges", "method": {"name": "r²SCAN, with Bader's analysis of the density", "program": "our DFT code", "known_error": "In our tests on over 100 crystals, our DFT code's and VASP's mean charges of an element differed by 0.01 e in the median, and by about 0.3 e at most, in perchlorates, where our DFT code's match a calculation with all the electrons."}, "notes": ["Sites are numbered by element in the order of the structure's list, and are given only where an element's atoms differ by 0.05 e or more.", "A Bader charge is not an oxidation state: in a salt it's usually smaller, and in an alloy it also counts how the atoms share the space.", "Our own script averages the atoms' charges, and gives any maximum of the density on a bond between two like atoms of a non-metal or metalloid to those atoms.", "Electrons between the atoms, as in an electride, count as an atom's unless the density has a maximum there.", "The values leave out spin–orbit coupling."], "structure": {"cell": {"a": 11.077, "b": 3.27, "c": 8.157, "beta": 114.65}, "sites": [["Hf", "2a", 0, 0, 0], ["Hf", "4i", 0.114, 0, 0.442], ["Zr", "4i", 0.3417, 0, 0.1856], ["Ni", "4i", 0.339, 0, 0.771]], "relaxed_in": "r²SCAN", "starting_structure": "a calculated one from the Alexandria database"}, "values": {"mean_charges_e": {"Hf": 0.7, "Zr": 0.93, "Ni": -1.98}, "charges_of_unlike_sites_e": {"Hf1": 0.83, "Hf2": 0.64}, "mean_basin_volumes_Å3": {"Hf": 18.9, "Zr": 18.1, "Ni": 20.6}}, "ground_state": {"method": "r²SCAN", "program": "our DFT code", "energy_above_hull_meV_per_atom": 33, "magnetic_order": "none"}, "run_times": {"this_property": ["Our DFT code, r²SCAN single point with Bader charges (7 atoms, 735 k-points): 21 s on 16 vCPUs (AMD EPYC)."]}}